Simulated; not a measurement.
{"formula": "Hf2Ti4In2C", "space_group": "Immm", "property": "Bader charges", "method": {"name": "r²SCAN, with Bader's analysis of the density", "program": "our DFT code", "known_error": "In our tests on over 100 crystals, our DFT code's and VASP's mean charges of an element differed by 0.01 e in the median, and by about 0.3 e at most, in perchlorates, where our DFT code's match a calculation with all the electrons."}, "notes": ["A Bader charge is not an oxidation state: in a salt it's usually smaller, and in an alloy it also counts how the atoms share the space.", "Our own script averages the atoms' charges, and gives any maximum of the density on a bond between two like atoms of a non-metal or metalloid to those atoms.", "Electrons between the atoms, as in an electride, count as an atom's unless the density has a maximum there.", "The values leave out spin–orbit coupling."], "caution": "The crystal's structure or ground state is in some doubt; see the notes after the results.", "structure": {"cell": {"a": 6.238, "b": 6.254, "c": 8.153}, "sites": [["Hf", "4i", 0, 0, 0.2773], ["Ti", "8n", 0.2242, 0.2521, 0], ["In", "4j", 0.5, 0, 0.2366], ["C", "2a", 0, 0, 0]], "relaxed_in": "r²SCAN", "starting_structure": "a calculated one from the Alexandria database"}, "values": {"mean_charges_e": {"Hf": 0.73, "Ti": 0.95, "In": -1.46, "C": -2.34}, "mean_basin_volumes_Å3": {"Hf": 18.5, "Ti": 13.1, "In": 27.8, "C": 14.1}}, "ground_state": {"method": "r²SCAN", "program": "our DFT code", "energy_above_hull_meV_per_atom": 62, "magnetic_order": "antiferromagnetic"}, "notes_on_the_results": {"notes": ["The remaining notes are on the crystal's structure and ground state.", "The crystal's relaxation began in space group I4/mmm with 9 atoms in the primitive cell, and didn't keep that symmetry.", "DFT often gives a metal weak moments that the real one lacks, so this one's may not be real."]}, "run_times": {"this_property": ["Our DFT code, r²SCAN single point with Bader charges (9 atoms, 8×8×8 k-mesh, spin-polarised): 41 s on 16 vCPUs (AMD EPYC)."]}}